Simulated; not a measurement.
{"material": "NaTaO₃/BaTiO₃ on SrTiO₃(001)", "family": "junctions of perovskite oxides", "design": {"substrate": "SrTiO3", "face": "001", "first": "NaTaO3", "second": "BaTiO3"}, "junction": "NaTaO₃/BaTiO₃ on SrTiO₃(001)", "structure": "perovskite", "substrate": "SrTiO₃", "face": "(001)", "method": {"program": "dft", "version": "0.2.0 for most permittivities and relaxations of superlattices", "settings": "PAW at 520 eV. Each layer is relaxed in r²SCAN as a strained bulk crystal. Its band edges are those of a dielectric-dependent hybrid, which is PBE0 with its share of exact exchange set once to the inverse of the layer's electronic permittivity in r²SCAN. r²SCAN adds the shifts from a finer k-mesh and from spin–orbit coupling. The potentials at the atoms of an r²SCAN superlattice line up the two layers, whose middles are held while the interfaces relax, and the barriers are the mean of its two interfaces'."}, "check_against_measurements": {"summary": "The barrier for holes was compared with five measured junctions (Schafranek et al., 2011; Treske et al., 2015; Baniecki et al., 2017; Kim et al., 2019; Hoffmann et al., 2026), which are too few for a verdict. Two of the five are photoemission values that their authors think 0.3 and 0.4 eV too small, and two more junctions were left out since laboratories disagree. Its mean error was 0.58 eV in a value, more than the measured values' mean size of 0.34 eV, and 0.43 eV in a change between two junctions, which beats predicting no change (0.73 eV) only through one of the five. Two barriers calculated as 1.1 eV were measured as 0.16 and 0.30 eV, and one calculated as −0.54 eV as 0.15 eV. HSE06, which hadn't been chosen beforehand, did better on the same five, with 0.37 eV in a value and 0.16 eV in a change. The barrier for electrons did worse than predicting no change, with a mean error of 1.2 eV on six junctions, whose values were derived from valence offsets and gaps, or from tunnelling fits that their authors call underestimates (Kim et al., 2017 and 2019; Cho et al., 2021). Alloys and the gaps are unchecked.", "properties": {"barrier for holes": {"bar": "missed, with too few cases, an error in a change of 0.43 eV, against a bar of 0.35 and 0.73 for predicting no change, and an error in a value of 0.58 eV, against a bar of 0.17", "least_change_taken_as_resolved": "0.75 eV"}}, "failed": {"barrier for electrons": "an error in a change of 0.83 eV, against a bar of 0.13 and 0.27 for predicting no change"}}, "warnings": "An alloy is one small ordered cell, the interfaces are undoped, and the atoms don't vibrate. Whether a layer could be grown, or would relax its strain, separate or take another structure, is untested. Each bulk layer keeps a centre of inversion, so a ferroelectric is calculated unpolarised. The superlattice's free planes can polarise. In five junctions with a titanate, barring their moves in the plane changed the r²SCAN line-up by up to 0.05 eV. Relaxed in the DFT code's r²SCAN, eleven alloys' lattice constants lay from 0.1% below to 0.8% above the interpolated ones, so an alloy's strains can be out by that much. Two B cations in equal amounts are in rock-salt order, whose gap may be far from a random alloy's. The layers share an AO plane at one interface and a BO₂ plane at the other, and the barriers are the mean of the two. Those planes leave no charge even where the cations' valences differ, so any electron gas is left out.", "definitions": "The barrier for electrons is the second layer's conduction edge less the first's, and that for holes is the first's valence edge less the second's. Of the four methods, the last is the result, and the only one that the check against measurements speaks of. The substrate only sets the lattice in the plane. Strain is positive under tension, against a lattice that in an alloy is interpolated linearly between calculated ones.", "barriers_from_the_first_layer_into_the_second_eV": {"r²SCAN": {"electrons": -0.601, "holes": -0.408}, "HSE06": {"electrons": -0.546, "holes": -0.38}, "dielectric-dependent hybrid": {"electrons": -0.705, "holes": -0.634}, "that hybrid with spin–orbit coupling": {"electrons": -0.609, "holes": -0.64}}, "calculated_alignment": "straddling (type I)", "layers": [{"material": "NaTaO₃", "is_an_ordered_model_of_an_alloy": false, "strains_along_the_cell_vectors_in_the_plane_percent": [0.62, 0.62], "principal_strains_in_the_plane_percent": [0.62, 0.62], "strain_along_the_growth_percent": -0.06, "mean_bonds_A": {"Ta–O": 1.984}, "mean_B_O_B_angles_degrees": {"in the plane": 158.7, "across the plane": 157.6}, "electronic_permittivity_r2scan": 4.75, "share_of_exact_exchange": 0.211, "orbitals_of_the_edges_r2scan": {"valence": {"O 2p": 0.993}, "conduction": {"O 2p": 0.014, "Ta 5d": 0.986}}, "gap_eV": {"r²SCAN": 3.165, "HSE06": 4.148, "dielectric-dependent hybrid": 4.553, "that hybrid with spin–orbit coupling": 4.452}, "structure_before_relaxing_A": {"symbols": ["O", "O", "O", "O", "O", "O", "O", "O", "O", "O", "O", "O", "Ta", "Ta", "Ta", "Ta", "Na", "Na", "Na", "Na"], "cell": [[5.524, 0.0, 0.0], [0.0, 5.524, 0.0], [0.0, 0.0, 7.736289]], "positions": [[1.2429, 1.5191, -0.193383], [4.0049, 1.2429, 0.193383], [1.5191, 4.2811, -0.193383], [4.2811, 4.0049, 0.193383], [0.276234, 0.0, 1.934072], [2.485766, 2.762, 1.934072], [1.2429, 1.5191, 4.061527], [4.0049, 1.2429, 3.674761], [1.5191, 4.2811, 4.061527], [4.2811, 4.0049, 3.674761], [-0.276234, 0.0, 5.802216], [3.038234, 2.762, 5.802216], [0.0, 0.0, 0.0], [2.762, 2.762, 0.0], [0.0, 0.0, 3.868144], [2.762, 2.762, 3.868144], [2.762, 0.0, 1.934072], [0.0, 2.762, 1.934072], [2.762, 0.0, 5.802216], [0.0, 2.762, 5.802216]]}, "structure_after_relaxing_A": {"symbols": ["O", "O", "O", "O", "O", "O", "O", "O", "O", "O", "O", "O", "Ta", "Ta", "Ta", "Ta", "Na", "Na", "Na", "Na"], "cell": [[5.524, 0.0, 0.0], [0.0, 5.524, 0.0], [0.0, 0.0, 7.760217]], "positions": [[1.204579, 1.555827, 7.489258], [3.966579, 1.206173, 0.270959], [1.557421, 4.317827, 7.489258], [4.319421, 3.968173, 0.270959], [0.378922, 0.065236, 1.940054], [2.383078, 2.827236, 1.940054], [1.204579, 1.555827, 4.151068], [3.966579, 1.206173, 3.609149], [1.557421, 4.317827, 4.151068], [4.319421, 3.968173, 3.609149], [5.145078, -0.065236, 5.820163], [3.140922, 2.696764, 5.820163], [0.0, 0.0, 0.0], [2.762, 2.762, 0.0], [0.0, 0.0, 3.880108], [2.762, 2.762, 3.880108], [2.784828, -0.115817, 1.940054], [-0.022828, 2.646183, 1.940054], [2.739172, 0.115817, 5.820163], [0.022828, 2.877817, 5.820163]]}}, {"material": "BaTiO₃", "is_an_ordered_model_of_an_alloy": false, "strains_along_the_cell_vectors_in_the_plane_percent": [-2.21, -2.21], "principal_strains_in_the_plane_percent": [-2.21, -2.21], "strain_along_the_growth_percent": 1.7, "mean_bonds_A": {"Ti–O": 1.979}, "mean_B_O_B_angles_degrees": {"in the plane": 180.0, "across the plane": 180.0}, "electronic_permittivity_r2scan": 6.0, "share_of_exact_exchange": 0.167, "orbitals_of_the_edges_r2scan": {"valence": {"O 2p": 1.0}, "conduction": {"Ti 3d": 1.0}}, "gap_eV": {"r²SCAN": 2.156, "HSE06": 3.223, "dielectric-dependent hybrid": 3.214, "that hybrid with spin–orbit coupling": 3.203}, "structure_before_relaxing_A": {"symbols": ["O", "O", "O", "O", "O", "O", "O", "O", "O", "O", "O", "O", "Ti", "Ti", "Ti", "Ti", "Ba", "Ba", "Ba", "Ba"], "cell": [[5.524, 0.0, 0.0], [0.0, 5.524, 0.0], [0.0, 0.0, 8.095968]], "positions": [[1.2429, 1.5191, -0.202422], [4.0049, 1.2429, 0.202422], [1.5191, 4.2811, -0.202422], [4.2811, 4.0049, 0.202422], [0.276169, 0.0, 2.023992], [2.485831, 2.762, 2.023992], [1.2429, 1.5191, 4.250406], [4.0049, 1.2429, 3.845562], [1.5191, 4.2811, 4.250406], [4.2811, 4.0049, 3.845562], [-0.276169, 0.0, 6.071976], [3.038169, 2.762, 6.071976], [0.0, 0.0, 0.0], [2.762, 2.762, 0.0], [0.0, 0.0, 4.047984], [2.762, 2.762, 4.047984], [2.762, 0.0, 2.023992], [0.0, 2.762, 2.023992], [2.762, 0.0, 6.071976], [0.0, 2.762, 6.071976]]}, "structure_after_relaxing_A": {"symbols": ["O", "O", "O", "O", "O", "O", "O", "O", "O", "O", "O", "O", "Ti", "Ti", "Ti", "Ti", "Ba", "Ba", "Ba", "Ba"], "cell": [[5.524, 0.0, 0.0], [0.0, 5.524, 0.0], [0.0, 0.0, 8.123792]], "positions": [[1.380992, 1.381013, 8.123798], [4.142992, 1.380987, -5e-06], [1.381008, 4.143013, 8.123798], [4.143008, 4.142987, -5e-06], [5e-06, 1.4e-05, 2.030948], [2.761995, 2.762014, 2.030948], [1.380992, 1.381013, 4.061891], [4.142992, 1.380987, 4.061901], [1.381008, 4.143013, 4.061891], [4.143008, 4.142987, 4.061901], [5.523995, -1.4e-05, 6.092844], [2.762005, 2.761986, 6.092844], [0.0, 0.0, 0.0], [2.762, 2.762, 0.0], [0.0, 0.0, 4.061896], [2.762, 2.762, 4.061896], [2.76201, 2.3e-05, 2.030948], [-1e-05, 2.762023, 2.030948], [2.76199, -2.3e-05, 6.092844], [1e-05, 2.761977, 6.092844]]}}], "superlattice": {"thicknesses_A": {"BaTiO₃": 22.3, "NaTaO₃": 25.2}, "atoms_held": [1, 3, 6, 8, 11, 14, 17, 20, 23, 26, 29, 31, 34, 36, 39, 42, 45, 48, 51, 53, 56, 59, 63, 66, 70, 73, 76, 79, 82, 85, 89, 92, 95, 98, 102, 105, 108, 111, 115, 118], "structure_before_relaxing_A": {"symbols": ["O", "O", "O", "O", "O", "O", "O", "O", "O", "O", "O", "O", "O", "O", "O", "O", "O", "O", "O", "O", "O", "O", "O", "O", "O", "O", "O", "O", "O", "O", "O", "O", "O", "Ti", "Ti", "Ti", "Ti", "Ti", "Ti", "Ti", "Ti", "Ti", "Ti", "Ti", "Ba", "Ba", "Ba", "Ba", "Ba", "Ba", "Ba", "Ba", "Ba", "Ba", "Ba", "O", "O", "O", "O", "O", "O", "O", "O", "O", "O", "O", "O", "O", "O", "O", "O", "O", "O", "O", "O", "O", "O", "O", "O", "O", "O", "O", "O", "O", "O", "O", "O", "O", "O", "O", "O", "O", "O", "O", "Ta", "Ta", "Ta", "Ta", "Ta", "Ta", "Ta", "Ta", "Ta", "Ta", "Ta", "Ta", "Ta", "Na", "Na", "Na", "Na", "Na", "Na", "Na", "Na", "Na", "Na", "Na", "Na", "Na"], "cell": [[5.524, 0.0, 0.0], [0.0, 5.524, 0.0], [0.0, 0.0, 47.561133]], "positions": [[1.380992, 1.381013, 6e-06], [1.380992, 1.381013, 8.123798], [1.380992, 1.381013, 16.24759], [4.142992, 1.380987, 8.123787], [4.142992, 1.380987, 16.247579], [1.381008, 4.143013, 6e-06], [1.381008, 4.143013, 8.123798], [1.381008, 4.143013, 16.24759], [4.143008, 4.142987, 8.123787], [4.143008, 4.142987, 16.247579], [5e-06, 1.4e-05, 2.030948], [5e-06, 1.4e-05, 10.15474], [5e-06, 1.4e-05, 18.278532], [2.761995, 2.762014, 2.030948], [2.761995, 2.762014, 10.15474], [2.761995, 2.762014, 18.278532], [1.380992, 1.381013, 4.061891], [1.380992, 1.381013, 12.185683], [1.380992, 1.381013, 20.309475], [4.142992, 1.380987, 4.061901], [4.142992, 1.380987, 12.185693], [4.142992, 1.380987, 20.309485], [1.381008, 4.143013, 4.061891], [1.381008, 4.143013, 12.185683], [1.381008, 4.143013, 20.309475], [4.143008, 4.142987, 4.061901], [4.143008, 4.142987, 12.185693], [4.143008, 4.142987, 20.309485], [5.523995, 5.523986, 6.092844], [5.523995, 5.523986, 14.216636], [2.762005, 2.761986, 6.092844], [2.762005, 2.761986, 14.216636], [2.762005, 2.761986, 22.340428], [0.0, 0.0, -0.0], [0.0, 0.0, 8.123792], [0.0, 0.0, 16.247584], [2.762, 2.762, 8.123792], [2.762, 2.762, 16.247584], [0.0, 0.0, 4.061896], [0.0, 0.0, 12.185688], [0.0, 0.0, 20.30948], [2.762, 2.762, 4.061896], [2.762, 2.762, 12.185688], [2.762, 2.762, 20.30948], [2.76201, 2.3e-05, 2.030948], [2.76201, 2.3e-05, 10.15474], [2.76201, 2.3e-05, 18.278532], [5.52399, 2.762023, 2.030948], [5.52399, 2.762023, 10.15474], [5.52399, 2.762023, 18.278532], [2.76199, 5.523977, 6.092844], [2.76199, 5.523977, 14.216636], [1e-05, 2.761977, 6.092844], [1e-05, 2.761977, 14.216636], [1e-05, 2.761977, 22.340428], [1.204579, 1.555827, 24.009523], [1.204579, 1.555827, 31.76974], [1.204579, 1.555827, 39.529957], [3.966579, 1.206173, 24.551441], [3.966579, 1.206173, 32.311658], [3.966579, 1.206173, 40.071875], [3.966579, 1.206173, 0.270959], [1.557421, 4.317827, 24.009523], [1.557421, 4.317827, 31.76974], [1.557421, 4.317827, 39.529957], [4.319421, 3.968173, 24.551441], [4.319421, 3.968173, 32.311658], [4.319421, 3.968173, 40.071875], [4.319421, 3.968173, 0.270959], [0.378922, 0.065236, 26.220536], [0.378922, 0.065236, 33.980753], [0.378922, 0.065236, 41.74097], [2.383078, 2.827236, 26.220536], [2.383078, 2.827236, 33.980753], [2.383078, 2.827236, 41.74097], [1.204579, 1.555827, 28.43155], [1.204579, 1.555827, 36.191767], [1.204579, 1.555827, 43.951984], [3.966579, 1.206173, 27.889631], [3.966579, 1.206173, 35.649848], [3.966579, 1.206173, 43.410065], [1.557421, 4.317827, 28.43155], [1.557421, 4.317827, 36.191767], [1.557421, 4.317827, 43.951984], [4.319421, 3.968173, 27.889631], [4.319421, 3.968173, 35.649848], [4.319421, 3.968173, 43.410065], [5.145078, 5.458764, 22.340428], [5.145078, 5.458764, 30.100645], [5.145078, 5.458764, 37.860862], [5.145078, 5.458764, 45.621079], [3.140922, 2.696764, 30.100645], [3.140922, 2.696764, 37.860862], [3.140922, 2.696764, 45.621079], [0.0, 0.0, 24.280482], [0.0, 0.0, 32.040699], [0.0, 0.0, 39.800916], [2.762, 2.762, 24.280482], [2.762, 2.762, 32.040699], [2.762, 2.762, 39.800916], [2.762, 2.762, 0.0], [0.0, 0.0, 28.16059], [0.0, 0.0, 35.920807], [0.0, 0.0, 43.681024], [2.762, 2.762, 28.16059], [2.762, 2.762, 35.920807], [2.762, 2.762, 43.681024], [2.784828, 5.408183, 26.220536], [2.784828, 5.408183, 33.980753], [2.784828, 5.408183, 41.74097], [5.501172, 2.646183, 26.220536], [5.501172, 2.646183, 33.980753], [5.501172, 2.646183, 41.74097], [2.739172, 0.115817, 22.340428], [2.739172, 0.115817, 30.100645], [2.739172, 0.115817, 37.860862], [2.739172, 0.115817, 45.621079], [0.022828, 2.877817, 30.100645], [0.022828, 2.877817, 37.860862], [0.022828, 2.877817, 45.621079]]}, "structure_after_relaxing_A": {"symbols": ["O", "O", "O", "O", "O", "O", "O", "O", "O", "O", "O", "O", "O", "O", "O", "O", "O", "O", "O", "O", "O", "O", "O", "O", "O", "O", "O", "O", "O", "O", "O", "O", "O", "Ti", "Ti", "Ti", "Ti", "Ti", "Ti", "Ti", "Ti", "Ti", "Ti", "Ti", "Ba", "Ba", "Ba", "Ba", "Ba", "Ba", "Ba", "Ba", "Ba", "Ba", "Ba", "O", "O", "O", "O", "O", "O", "O", "O", "O", "O", "O", "O", "O", "O", "O", "O", "O", "O", "O", "O", "O", "O", "O", "O", "O", "O", "O", "O", "O", "O", "O", "O", "O", "O", "O", "O", "O", "O", "O", "Ta", "Ta", "Ta", "Ta", "Ta", "Ta", "Ta", "Ta", "Ta", "Ta", "Ta", "Ta", "Ta", "Na", "Na", "Na", "Na", "Na", "Na", "Na", "Na", "Na", "Na", "Na", "Na", "Na"], "cell": [[5.524, 0.0, 0.0], [0.0, 5.524, 0.0], [0.0, 0.0, 47.561133]], "positions": [[1.386382, 1.354732, -0.102778], [1.380992, 1.381013, 8.123798], [1.366021, 1.370233, 16.234594], [4.142992, 1.380987, 8.123787], [4.13092, 1.371547, 16.24122], [1.381148, 4.146418, -0.10099], [1.381008, 4.143013, 8.123798], [1.368716, 4.134516, 16.23137], [4.143008, 4.142987, 8.123787], [4.129142, 4.132073, 16.239402], [0.044607, -0.0052, 2.125265], [5e-06, 1.4e-05, 10.15474], [0.007406, -0.011047, 18.263014], [2.713525, 2.753688, 1.987545], [2.761995, 2.762014, 10.15474], [2.744192, 2.759595, 18.259645], [1.401322, 1.382146, 4.094424], [1.380992, 1.381013, 12.185683], [1.377584, 1.334918, 20.303878], [4.148404, 1.379917, 4.065904], [4.142992, 1.380987, 12.185693], [4.151783, 1.360534, 20.239175], [1.402028, 4.127051, 4.093215], [1.381008, 4.143013, 12.185683], [1.386147, 4.112129, 20.314751], [4.147967, 4.128895, 4.065056], [4.143008, 4.142987, 12.185693], [4.128295, 4.115118, 20.260563], [5.522051, 5.52123, 6.144733], [5.523995, 5.523986, 14.216636], [2.76859, 2.759469, 6.089047], [2.762005, 2.761986, 14.216636], [2.837815, 2.68004, 22.305837], [-0.059129, -0.002248, -0.13589], [0.0, 0.0, 8.123792], [0.019533, 0.019823, 16.226856], [2.762, 2.762, 8.123792], [2.779418, 2.782827, 16.232385], [-0.020361, 0.001747, 4.01486], [0.0, 0.0, 12.185688], [-0.003386, 0.068138, 20.258892], [2.734423, 2.762814, 4.142608], [2.762, 2.762, 12.185688], [2.775557, 2.82643, 20.267191], [2.752375, -0.004428, 2.061925], [2.76201, 2.3e-05, 10.15474], [2.762377, 0.014037, 18.272399], [5.513952, 2.758436, 2.065458], [5.52399, 2.762023, 10.15474], [5.527373, 2.775327, 18.249432], [2.760013, 5.522802, 6.108398], [2.76199, 5.523977, 14.216636], [-0.004899, 2.760871, 6.10838], [1e-05, 2.761977, 14.216636], [0.014536, 2.786313, 22.178473], [1.188683, 1.591989, 24.250906], [1.204579, 1.555827, 31.76974], [1.196579, 1.569056, 39.519135], [3.984531, 1.217287, 24.455613], [3.966579, 1.206173, 32.311658], [3.958577, 1.203423, 40.066159], [4.172994, 1.362337, 0.111305], [1.613551, 4.367484, 24.064375], [1.557421, 4.317827, 31.76974], [1.566191, 4.331157, 39.52121], [4.3633, 3.943733, 24.436513], [4.319421, 3.968173, 32.311658], [4.32882, 3.965828, 40.067437], [4.168579, 4.146165, 0.114933], [0.309983, -0.030994, 26.233048], [0.378922, 0.065236, 33.980753], [0.379108, 0.095402, 41.722224], [2.481889, 2.883018, 26.231126], [2.383078, 2.827236, 33.980753], [2.385984, 2.851274, 41.721034], [1.199895, 1.55811, 28.383351], [1.204579, 1.555827, 36.191767], [1.159424, 1.616303, 43.898485], [3.946935, 1.169858, 27.899992], [3.966579, 1.206173, 35.649848], [3.947169, 1.204393, 43.416878], [1.582928, 4.323935, 28.446731], [1.557421, 4.317827, 36.191767], [1.605515, 4.37852, 43.890019], [4.36859, 3.917995, 27.968075], [4.319421, 3.968173, 35.649848], [4.342885, 3.967525, 43.412282], [5.385907, 5.543975, 22.311077], [5.152958, 5.46889, 30.109915], [5.145078, 5.458764, 37.860862], [5.252492, 5.500958, 45.599261], [3.135536, 2.666509, 30.111149], [3.140922, 2.696764, 37.860862], [3.052302, 2.746028, 45.59213], [0.024264, -0.004491, 24.269892], [0.0, 0.0, 32.040699], [0.00291, -0.028009, 39.787749], [2.764468, 2.764493, 24.274303], [2.762, 2.762, 32.040699], [2.757194, 2.733871, 39.787536], [2.747783, 2.759152, -0.035939], [-0.020823, 0.02797, 28.166452], [0.0, 0.0, 35.920807], [0.020953, -0.058867, 43.645152], [2.77055, 2.804465, 28.174893], [2.762, 2.762, 35.920807], [2.734553, 2.703803, 43.647856], [2.742316, 5.458812, 26.201325], [2.784828, 5.408183, 33.980753], [2.794642, 5.360664, 41.733884], [5.541855, 2.700104, 26.248411], [5.501172, 2.646183, 33.980753], [5.489523, 2.597394, 41.732717], [2.784988, 0.055967, 22.035571], [2.73584, 0.142636, 30.104169], [2.739172, 0.115817, 37.860862], [2.759971, 0.005082, 45.668681], [0.024238, 2.890952, 30.09137], [0.022828, 2.877817, 37.860862], [-0.03549, 2.765655, 45.670994]]}}, "run_times": ["r²SCAN relaxation of a strained layer in the DFT code, 4 runs (20 atoms): 19 to 55 s each on 16 vCPUs (AMD EPYC, Intel Xeon).", "r²SCAN bands and permittivity of a strained layer in the DFT code, 2 runs (20 atoms): 29 to 45 s each on 16 vCPUs (AMD EPYC).", "r²SCAN, HSE06, dielectric-dependent hybrid and spin–orbit levels of a strained layer in the DFT code, 2 runs (20 atoms): 61 to 133 s each on 16 vCPUs (AMD EPYC).", "r²SCAN relaxation of the superlattice (120 atoms): 735 s on 16 vCPUs (Intel Xeon)."]}